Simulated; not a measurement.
{"material": "NbCrN on BeTe(001)", "family": "metallic compounds on III–V and II–VI semiconductors", "design": {"semiconductor": "BeTe", "face": "(001)", "contact": "NbCrN"}, "name": "NbCrN on BeTe(001)", "semiconductor": "BeTe", "semiconductor_face": "(001)", "contact": "NbCrN", "contact_structure": "relaxed from COD 1528599", "contact_space_group": "P4/nmm", "spin": "none, so any magnetic order is left out", "terminating_element": null, "segregated_element": null, "method": "Periodic cells of alternating semiconductor and contact, each with two interfaces and its own orientation of the contact, which takes the strain. The learned potential PET-MAD chose each cell's endings and arrangement. Our DFT code then relaxed all but the semiconductor's middle in r²SCAN (PAW, 480 eV). A barrier joins r²SCAN's Fermi level to the bulk's HSE06 band edges through the electrostatic potential in that middle, with spin–orbit coupling in the valence edge. It and the interface energy are means of the cell's two interfaces. The interface energy is against the bulk semiconductor and the strained contact, whose strain energy is the learned potential's, at the chemical potentials given, which are in the middle of any range that is left free, and against the pure element for any added atoms. That with no reservoir has each cell at the potentials that favour it least, of those that the two crystals allow. A relaxation has settled once its forces are under 0.12 eV/Å and the next step promises under 0.03 eV, or once they are under 0.35 eV/Å and two steps have gained under 0.03 eV.", "check_against_measurements": {"summary": "This method failed its comparison with measurements on such contacts. Against 47 published barriers of cleanly laid contacts on III–V crystals, nearly all pure metals and two on an antimony-covered face, it was 0.30 eV off (root mean square), and 0.19 eV too low on average. The difference between two contacts on one crystal was 0.22 eV off, which is worse than the 0.17 eV of predicting none, though the difference between two semiconductors under one metal did beat that. These compounds, the ordered alloys and interface energies are unchecked. So these values are this method's, and aren't known to be a real contact's.", "properties": {}}, "notes": ["with one cell, the barrier is that of the arrangement found, and another search could give a different one", "every interface is clean and at 0 K; the search lets the outer 3 to 4 Å of each crystal mix, which for a reactive metal can take up most or all of the contact, as that may be only 11 Å thick", "the search is short and can miss the lowest arrangement, and the barriers have no image lowering or band bending", "the k-mesh is shifted to leave out the zone's centre, so states at a band's very edge aren't sampled; a negative barrier means that the Fermi level lies in the band, and its size is rough", "VASP supplied the band edges' small steps from the k-mesh to the true extrema, and the spin–orbit shift", "the comparison with measurements above has no II–VI crystal; in a separate one, electron barriers on ZnS, ZnTe and CdTe were nearly 0.4 eV too low"], "caution": "Some of these results are doubtful; see the notes after them.", "electron_barrier_eV": 1.91, "hole_barrier_eV": 0.5, "hse06_band_gap_eV": 2.41, "interface_energy_J_per_m2": 0.37, "interface_energy_with_no_reservoir_J_per_m2": 2.48, "values_are": "means over the cells", "cells_without_a_result": 0, "barrier_standard_error_eV": 0.23, "barrier_standard_error_is": "from the difference between a cell's two interfaces", "chemical_potentials_against_the_elements_eV": {"Be": -0.47, "Te": -0.47, "Nb": -0.89, "Cr": -0.89, "N": -0.89}, "cells": [{"contact_face": "(001)", "contact_strains_percent": [-0.9, -0.9], "area_angstrom2": 80.1, "formula": "Be40Cr36N55Nb53Te45", "electron_barrier_eV": 1.91, "hole_barrier_eV": 0.5, "interface_energy_J_per_m2": 0.37, "rough_electron_barriers_at_the_semiconductors_upper_and_lower_faces_from_the_field_in_its_middle_eV": [2.14, 1.68], "k_mesh": [4, 4, 1], "largest_force_eV_per_angstrom": 0.117, "relaxation_settled": true, "thickest_mixed_layer_angstrom": 0.0, "contact_atoms": 144, "contact_atoms_over_3.6_angstrom_from_the_semiconductors": 111, "structure_from_the_learned_potential": {"lattice_angstrom": [[4.002, 8.005, 0.0], [-8.005, 4.002, 0.0], [3.132, 1.119, 45.372]], "species": ["Nb", "Nb", "Nb", "Nb", "Nb", "Nb", "Nb", "Nb", "Nb", "N", "N", "N", "N", "N", "N", "N", "N", "N", "N", "N", "N", "Nb", "Nb", "N", "N", "Nb", "Nb", "N", "N", "N", "N", "Nb", "Nb", "Nb", "Nb", "Te", "Te", "Te", "Te", "Te", "Be", "Be", "Be", "Be", "Be", "Te", "Te", "Te", "Te", "Te", "Be", "Be", "Be", "Be", "Be", "Te", "Te", "Te", "Te", "Te", "Be", "Be", "Be", "Be", "Be", "Te", "Te", "Te", "Te", "Te", "Be", "Be", "Be", "Be", "Be", "Te", "Te", "Te", "Te", "Te", "Be", "Be", "Be", "Be", "Be", "Te", "Te", "Te", "Te", "Te", "Be", "Be", "Be", "Be", "Be", "Te", "Te", "Te", "Te", "Te", "Be", "Be", "Be", "Be", "Be", "Te", "Te", "Te", "Te", "Te", "Be", "Be", "Be", "Be", "Be", "Te", "Te", "Te", "Te", "Te", "N", "Nb", "Nb", "Nb", "Nb", "Nb", "N", "N", "Nb", "Nb", "N", "N", "N", "N", "N", "Nb", "Nb", "N", "N", "N", "N", "N", "N", "N", "N", "N", "N", "N", "Nb", "Nb", "Nb", "Nb", "Nb", "Nb", "Nb", "Nb", "Nb", "Cr", "Cr", "Cr", "Cr", "Cr", "Cr", "Cr", "Cr", "Cr", "Cr", "Cr", "Cr", "Cr", "Cr", "Cr", "Cr", "Cr", "Cr", "Nb", "Nb", "Nb", "Nb", "Nb", "Nb", "Nb", "Nb", "Nb", "N", "N", "N", "N", "N", "N", "N", "N", "N", "N", "N", "N", "N", "N", "N", "N", "N", "N", "Nb", "Nb", "Nb", "Nb", "Nb", "Nb", "Nb", "Nb", "Nb", "Cr", "Cr", "Cr", "Cr", "Cr", "Cr", "Cr", "Cr", "Cr", "Cr", "Cr", "Cr", "Cr", "Cr", "Cr", "Cr", "Cr", "Cr"], "cartesian_positions_angstrom": [[0.02, 2.003, -16.568], [2.729, 7.349, -16.542], [1.315, 4.665, -16.538], [-2.611, 3.38, -16.523], [-5.352, 4.631, -16.523], [-1.325, 6.006, -16.494], [-0.03, 8.651, -16.487], [-3.93, 7.365, -16.486], [-2.635, 10.009, -16.493], [-1.979, 8.006, -16.321], [-5.968, 6.667, -16.297], [-1.996, 1.342, -16.3], [-0.641, 4.002, -16.316], [-7.32, 4.005, -16.318], [-4.667, 9.346, -16.282], [0.706, 6.667, -16.28], [-4.62, 2.673, -16.235], [-3.343, 5.336, -16.235], [0.02, 2.005, -14.323], [0.069, 8.654, -14.275], [-4.032, 7.362, -14.279], [-6.012, 6.636, -14.236], [-1.95, 1.375, -14.241], [2.707, 7.369, -14.178], [1.339, 4.647, -14.172], [0.516, 6.66, -14.132], [-4.482, 9.359, -14.136], [-1.324, 5.934, -14.147], [-2.64, 10.091, -14.141], [-2.562, 3.378, -14.112], [-5.402, 4.634, -14.11], [-4.73, 2.621, -14.028], [-3.237, 5.387, -14.031], [-0.547, 3.959, -13.464], [-7.425, 4.058, -13.458], [0.039, 5.946, -11.348], [-4.029, 10.079, -11.35], [0.0, 2.008, -11.338], [-0.099, 10.035, -11.32], [-3.898, 5.986, -11.324], [2.005, 6.005, -9.924], [-5.909, 5.989, -9.915], [-2.092, 2.016, -9.913], [-2.019, 9.967, -9.909], [-1.98, 6.052, -9.91], [1.975, 8.012, -8.508], [-5.969, 7.998, -8.51], [-6.025, 3.997, -8.504], [-1.974, 4.013, -8.507], [-1.997, 8.008, -8.461], [-4.0, 4.004, -7.092], [0.019, 3.995, -7.082], [3.988, 8.017, -7.08], [-0.005, 8.014, -7.057], [-3.993, 7.999, -7.058], [0.003, 10.016, -5.663], [-4.003, 5.994, -5.663], [-4.006, 10.011, -5.667], [0.001, 2.002, -5.664], [0.005, 5.999, -5.667], [2.001, 6.004, -4.245], [-2.001, 2.001, -4.245], [-2.001, 6.004, -4.245], [-2.001, 10.006, -4.245], [-6.004, 6.004, -4.245], [2.001, 8.005, -2.83], [-2.001, 4.002, -2.83], [-2.001, 8.005, -2.83], [-6.004, 4.002, -2.83], [-6.004, 8.005, -2.83], [-4.002, 8.005, -1.415], [0.0, 0.0, -1.415], [0.0, 4.002, -1.415], [0.0, 8.005, -1.415], [-4.002, 4.002, -1.415], [-4.002, 10.006, 0.0], [0.0, 2.001, 0.0], [0.0, 6.004, 0.0], [0.0, 10.006, 0.0], [-4.002, 6.004, 0.0], [-2.001, 6.004, 1.415], [-2.001, 10.006, 1.415], [-6.004, 6.004, 1.415], [2.001, 6.004, 1.415], [-2.001, 2.001, 1.415], [-2.001, 8.005, 2.83], [-6.004, 4.002, 2.83], [-6.004, 8.005, 2.83], [2.001, 8.005, 2.83], [-2.001, 4.002, 2.83], [0.0, 4.002, 4.245], [0.0, 8.005, 4.245], [-4.002, 4.002, 4.245], [-4.002, 8.005, 4.245], [4.002, 8.005, 4.245], [-0.003, 6.01, 5.646], [-0.005, 9.995, 5.661], [-3.973, 6.011, 5.668], [-4.007, 9.997, 5.661], [-0.026, 2.0, 5.648], [-6.016, 6.004, 7.013], [1.981, 6.059, 7.085], [-2.004, 9.995, 7.084], [-1.953, 6.022, 7.117], [-2.021, 1.911, 7.125], [-6.041, 4.026, 8.432], [1.928, 3.973, 8.437], [-2.041, 4.013, 8.487], [1.886, 7.95, 8.549], [-1.991, 8.039, 8.573], [-4.085, 8.028, 9.796], [3.929, 7.847, 9.793], [-4.098, 4.197, 9.847], [-0.046, 3.688, 9.868], [-1.511, 8.668, 10.961], [-3.766, 9.921, 11.295], [-4.201, 6.198, 11.339], [-0.136, 1.707, 11.303], [-3.795, 2.421, 11.37], [0.173, 5.398, 11.516], [-1.378, 7.699, 12.207], [-2.122, 5.951, 13.367], [-0.884, 8.428, 13.844], [-0.795, 1.795, 13.988], [-3.501, 3.13, 14.067], [0.429, 4.488, 14.082], [-1.556, 3.853, 14.131], [3.815, 7.81, 14.165], [-4.804, 7.05, 14.164], [-3.559, 9.822, 14.188], [-4.089, 5.106, 14.254], [1.164, 9.098, 14.24], [2.476, 5.087, 14.257], [1.163, 2.502, 14.267], [-1.534, 10.444, 14.287], [-6.209, 4.479, 14.268], [1.842, 7.108, 14.333], [-2.838, 7.744, 14.392], [-0.241, 6.489, 14.41], [-0.859, 1.808, 16.299], [-3.521, 3.116, 16.34], [-4.848, 7.11, 16.345], [0.467, 4.469, 16.357], [-6.166, 4.467, 16.341], [-0.843, 8.47, 16.39], [-3.52, 9.777, 16.368], [1.799, 7.113, 16.378], [-2.185, 5.784, 16.456], [3.818, 7.806, 16.57], [-1.533, 3.814, 16.609], [-4.131, 5.122, 16.61], [-2.825, 7.762, 16.632], [-0.243, 6.464, 16.639], [-1.512, 10.44, 16.624], [1.147, 9.142, 16.626], [2.479, 5.098, 16.627], [1.135, 2.477, 16.622], [-3.518, 9.793, 18.373], [-0.849, 8.464, 18.414], [1.815, 7.127, 18.373], [-4.853, 7.121, 18.379], [-2.186, 5.789, 18.45], [0.478, 4.457, 18.387], [-6.183, 4.462, 18.356], [-3.517, 3.122, 18.381], [-0.854, 1.798, 18.357], [-1.52, 10.465, 19.653], [1.156, 9.127, 19.654], [3.819, 7.791, 19.639], [-2.857, 7.796, 19.668], [-0.177, 6.457, 19.669], [2.486, 5.125, 19.652], [-4.192, 5.12, 19.659], [-1.517, 3.784, 19.661], [1.15, 2.453, 19.645], [-3.52, 9.794, 21.394], [-0.849, 8.461, 21.404], [1.819, 7.125, 21.396], [-4.856, 7.125, 21.398], [-2.186, 5.789, 21.41], [0.485, 4.455, 21.398], [-6.188, 4.456, 21.39], [-3.52, 3.121, 21.4], [-0.851, 1.787, 21.389], [-1.52, 10.459, 21.705], [1.152, 9.124, 21.707], [3.819, 7.791, 21.694], [-2.852, 7.791, 21.714], [-0.184, 6.456, 21.716], [2.484, 5.123, 21.703], [-4.188, 5.122, 21.708], [-1.517, 3.786, 21.711], [1.148, 2.452, 21.699], [-3.523, 9.794, 23.75], [-0.851, 8.46, 23.76], [1.816, 7.125, 23.753], [-4.856, 7.125, 23.747], [-2.188, 5.79, 23.756], [0.483, 4.456, 23.755], [-6.189, 4.457, 23.749], [-3.521, 3.122, 23.755], [-0.854, 1.788, 23.756], [-1.522, 10.462, 24.063], [1.15, 9.127, 24.064], [3.82, 7.794, 24.062], [-2.852, 7.795, 24.062], [-0.186, 6.458, 24.066], [2.484, 5.125, 24.062], [-4.189, 5.125, 24.062], [-1.516, 3.791, 24.065], [1.147, 2.456, 24.062], [-3.512, 9.798, 25.801], [-0.852, 8.459, 25.812], [1.817, 7.128, 25.803], [-4.852, 7.127, 25.791], [-2.176, 5.792, 25.807], [0.476, 4.459, 25.806], [-6.193, 4.456, 25.8], [-3.516, 3.124, 25.804], [-0.848, 1.792, 25.81], [-1.516, 10.463, 27.082], [1.152, 9.128, 27.038], [3.819, 7.791, 27.082], [-2.846, 7.792, 27.074], [-0.186, 6.456, 27.093], [2.484, 5.133, 27.041], [-4.181, 5.117, 27.04], [-1.514, 3.793, 27.094], [1.146, 2.458, 27.073]]}, "structure_relaxed_in_r2scan": {"lattice_angstrom": [[4.002, 8.005, 0.0], [-8.005, 4.002, 0.0], [3.054, 1.209, 45.163]], "species": ["Nb", "Nb", "Nb", "Nb", "Nb", "Nb", "Nb", "Nb", "Nb", "N", "N", "N", "N", "N", "N", "N", "N", "N", "N", "N", "N", "Nb", "Nb", "N", "N", "Nb", "Nb", "N", "N", "N", "N", "Nb", "Nb", "Nb", "Nb", "Te", "Te", "Te", "Te", "Te", "Be", "Be", "Be", "Be", "Be", "Te", "Te", "Te", "Te", "Te", "Be", "Be", "Be", "Be", "Be", "Te", "Te", "Te", "Te", "Te", "Be", "Be", "Be", "Be", "Be", "Te", "Te", "Te", "Te", "Te", "Be", "Be", "Be", "Be", "Be", "Te", "Te", "Te", "Te", "Te", "Be", "Be", "Be", "Be", "Be", "Te", "Te", "Te", "Te", "Te", "Be", "Be", "Be", "Be", "Be", "Te", "Te", "Te", "Te", "Te", "Be", "Be", "Be", "Be", "Be", "Te", "Te", "Te", "Te", "Te", "Be", "Be", "Be", "Be", "Be", "Te", "Te", "Te", "Te", "Te", "N", "Nb", "Nb", "Nb", "Nb", "Nb", "N", "N", "Nb", "Nb", "N", "N", "N", "N", "N", "Nb", "Nb", "N", "N", "N", "N", "N", "N", "N", "N", "N", "N", "N", "Nb", "Nb", "Nb", "Nb", "Nb", "Nb", "Nb", "Nb", "Nb", "Cr", "Cr", "Cr", "Cr", "Cr", "Cr", "Cr", "Cr", "Cr", "Cr", "Cr", "Cr", "Cr", "Cr", "Cr", "Cr", "Cr", "Cr", "Nb", "Nb", "Nb", "Nb", "Nb", "Nb", "Nb", "Nb", "Nb", "N", "N", "N", "N", "N", "N", "N", "N", "N", "N", "N", "N", "N", "N", "N", "N", "N", "N", "Nb", "Nb", "Nb", "Nb", "Nb", "Nb", "Nb", "Nb", "Nb", "Cr", "Cr", "Cr", "Cr", "Cr", "Cr", "Cr", "Cr", "Cr", "Cr", "Cr", "Cr", "Cr", "Cr", "Cr", "Cr", "Cr", "Cr"], "cartesian_positions_angstrom": [[0.028, 2.0, -16.465], [2.76, 7.353, -16.458], [1.291, 4.646, -16.455], [-2.59, 3.368, -16.458], [-5.368, 4.632, -16.459], [-1.317, 6.001, -16.37], [-0.051, 8.646, -16.464], [-3.905, 7.357, -16.468], [-2.634, 10.003, -16.369], [-1.978, 8.001, -16.264], [-5.939, 6.676, -16.213], [-2.014, 1.323, -16.224], [-0.646, 3.988, -16.196], [-7.312, 4.01, -16.197], [-4.69, 9.319, -16.26], [0.738, 6.685, -16.26], [-4.596, 2.68, -16.201], [-3.359, 5.32, -16.203], [0.029, 2.0, -14.278], [0.072, 8.646, -14.266], [-4.017, 7.36, -14.273], [-6.008, 6.619, -14.082], [-1.94, 1.382, -14.11], [2.734, 7.365, -14.152], [1.317, 4.64, -14.147], [0.508, 6.677, -14.105], [-4.469, 9.321, -14.104], [-1.318, 5.906, -14.09], [-2.641, 10.098, -14.086], [-2.561, 3.384, -14.114], [-5.399, 4.61, -14.118], [-4.711, 2.601, -13.974], [-3.254, 5.397, -13.981], [-0.571, 3.946, -13.448], [-7.388, 4.054, -13.446], [0.027, 5.964, -11.325], [-4.018, 10.048, -11.324], [-0.004, 1.997, -11.3], [-0.067, 10.006, -11.276], [-3.949, 6.013, -11.287], [2.005, 6.004, -9.907], [-5.944, 5.993, -9.902], [-2.068, 2.006, -9.905], [-2.014, 9.982, -9.893], [-1.991, 6.033, -9.904], [1.972, 8.01, -8.492], [-5.975, 7.999, -8.495], [-6.027, 3.997, -8.492], [-1.98, 4.01, -8.501], [-2.002, 8.004, -8.47], [-4.001, 4.003, -7.087], [0.012, 4.0, -7.077], [3.987, 8.009, -7.073], [-0.008, 8.009, -7.058], [-3.996, 7.998, -7.059], [0.001, 10.012, -5.662], [-4.003, 5.997, -5.661], [-4.005, 10.008, -5.661], [-0.001, 2.003, -5.663], [0.002, 6.001, -5.661], [2.001, 6.004, -4.245], [-2.001, 2.001, -4.245], [-2.001, 6.004, -4.245], [-2.001, 10.006, -4.245], [-6.004, 6.004, -4.245], [2.001, 8.005, -2.83], [-2.001, 4.002, -2.83], [-2.001, 8.005, -2.83], [-6.004, 4.002, -2.83], [-6.004, 8.005, -2.83], [-4.002, 8.005, -1.415], [0.0, 0.0, -1.415], [0.0, 4.002, -1.415], [0.0, 8.005, -1.415], [-4.002, 4.002, -1.415], [-4.002, 10.006, 0.0], [0.0, 2.001, 0.0], [0.0, 6.004, 0.0], [0.0, 10.006, 0.0], [-4.002, 6.004, 0.0], [-2.001, 6.004, 1.415], [-2.001, 10.006, 1.415], [-6.004, 6.004, 1.415], [2.001, 6.004, 1.415], [-2.001, 2.001, 1.415], [-2.001, 8.005, 2.83], [-6.004, 4.002, 2.83], [-6.004, 8.005, 2.83], [2.001, 8.005, 2.83], [-2.001, 4.002, 2.83], [0.0, 4.002, 4.245], [0.0, 8.005, 4.245], [-4.002, 4.002, 4.245], [-4.002, 8.005, 4.245], [4.002, 8.005, 4.245], [-0.008, 6.011, 5.648], [0.013, 9.992, 5.662], [-3.968, 6.008, 5.664], [-3.993, 9.997, 5.651], [-0.011, 2.003, 5.648], [-6.0, 5.994, 7.011], [1.996, 6.061, 7.046], [-1.991, 9.971, 7.069], [-1.961, 5.999, 7.114], [-2.0, 1.926, 7.112], [-6.005, 3.996, 8.416], [1.961, 3.994, 8.4], [-2.014, 4.007, 8.518], [1.91, 7.958, 8.511], [-1.984, 8.018, 8.569], [-4.082, 8.02, 9.789], [3.954, 7.854, 9.732], [-4.084, 4.136, 9.862], [0.027, 3.783, 9.843], [-1.575, 8.665, 10.971], [-3.813, 9.969, 11.251], [-4.241, 6.158, 11.3], [0.01, 1.742, 11.17], [-3.791, 2.331, 11.395], [0.234, 5.511, 11.491], [-1.536, 7.678, 12.205], [-2.221, 6.024, 13.386], [-0.932, 8.517, 13.778], [-0.859, 1.891, 13.75], [-3.57, 3.207, 14.095], [0.383, 4.561, 14.036], [-1.62, 3.911, 14.151], [3.719, 7.916, 14.146], [-4.866, 7.118, 14.022], [-3.63, 9.913, 14.138], [-4.154, 5.192, 14.241], [1.122, 9.206, 14.273], [2.424, 5.15, 14.283], [1.059, 2.593, 14.246], [-1.612, 10.513, 14.277], [-6.265, 4.582, 14.155], [1.718, 7.18, 14.202], [-2.936, 7.84, 14.341], [-0.336, 6.569, 14.367], [-0.94, 1.901, 16.233], [-3.612, 3.219, 16.334], [-4.95, 7.196, 16.294], [0.409, 4.564, 16.334], [-6.216, 4.523, 16.267], [-0.909, 8.555, 16.317], [-3.61, 9.892, 16.317], [1.726, 7.174, 16.297], [-2.262, 5.856, 16.398], [3.733, 7.929, 16.476], [-1.587, 3.874, 16.536], [-4.216, 5.24, 16.572], [-2.914, 7.86, 16.556], [-0.33, 6.564, 16.584], [-1.6, 10.498, 16.573], [1.094, 9.222, 16.541], [2.414, 5.17, 16.581], [1.039, 2.536, 16.56], [-3.604, 9.891, 18.313], [-0.921, 8.549, 18.352], [1.745, 7.212, 18.304], [-4.936, 7.204, 18.331], [-2.263, 5.87, 18.384], [0.406, 4.543, 18.339], [-6.262, 4.544, 18.298], [-3.596, 3.21, 18.329], [-0.928, 1.876, 18.307], [-1.595, 10.548, 19.566], [1.078, 9.215, 19.561], [3.742, 7.879, 19.546], [-2.928, 7.877, 19.575], [-0.254, 6.545, 19.58], [2.409, 5.21, 19.568], [-4.27, 5.206, 19.57], [-1.593, 3.871, 19.567], [1.072, 2.54, 19.56], [-3.594, 9.88, 21.312], [-0.927, 8.543, 21.319], [1.745, 7.208, 21.309], [-4.927, 7.21, 21.314], [-2.258, 5.875, 21.33], [0.407, 4.544, 21.317], [-6.264, 4.54, 21.306], [-3.595, 3.21, 21.313], [-0.924, 1.874, 21.308], [-1.592, 10.544, 21.61], [1.076, 9.211, 21.604], [3.742, 7.878, 21.596], [-2.928, 7.879, 21.616], [-0.255, 6.545, 21.623], [2.41, 5.208, 21.612], [-4.264, 5.209, 21.614], [-1.592, 3.872, 21.613], [1.076, 2.541, 21.604], [-3.595, 9.882, 23.644], [-0.928, 8.542, 23.646], [1.748, 7.209, 23.651], [-4.924, 7.209, 23.644], [-2.259, 5.873, 23.656], [0.407, 4.543, 23.649], [-6.264, 4.539, 23.641], [-3.592, 3.211, 23.652], [-0.924, 1.872, 23.643], [-1.588, 10.544, 23.944], [1.073, 9.211, 23.939], [3.745, 7.879, 23.944], [-2.928, 7.879, 23.945], [-0.254, 6.545, 23.948], [2.41, 5.204, 23.943], [-4.267, 5.209, 23.944], [-1.59, 3.87, 23.948], [1.08, 2.542, 23.941], [-3.589, 9.877, 25.688], [-0.928, 8.539, 25.692], [1.747, 7.207, 25.699], [-4.925, 7.21, 25.688], [-2.252, 5.877, 25.697], [0.404, 4.539, 25.696], [-6.265, 4.542, 25.687], [-3.592, 3.21, 25.699], [-0.92, 1.876, 25.69], [-1.599, 10.545, 26.933], [1.077, 9.21, 26.893], [3.754, 7.875, 26.933], [-2.92, 7.875, 26.935], [-0.266, 6.532, 26.94], [2.408, 5.214, 26.924], [-4.256, 5.201, 26.924], [-1.582, 3.883, 26.94], [1.074, 2.542, 26.934]]}}], "notes_on_the_results": {"notes": ["in cell 1 the two interfaces together are rich in the semiconductor's anions, as the search could choose among a face's endings and add atoms; a real contact with fewer to draw on could have another barrier", "the search could add or remove atoms at the chemical potentials given, as if from a reservoir, and the interface energy includes what that gained; had the two crystals been their only source, with pure elements left over, the same cells would give 2.48 J/m², or less if those elements reacted in turn"]}, "run_times": ["structure search with the learned potential PET-MAD, 3 runs (198 to 229 atoms): 1,056 to 1,393 s each on 16 vCPUs (AMD EPYC).", "r²SCAN relaxation in our DFT code (229 atoms): 1,007 s on 16 vCPUs (AMD EPYC).", "r²SCAN single point in our DFT code (229 atoms): 1,769 s on 60 vCPUs (Intel Xeon)."]}